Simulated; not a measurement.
{"formula": "SrVF5", "space_group": "P2_1/c", "property": "orbital make-up of the electronic states", "method": {"name": "r²SCAN+U (U = 1 eV on V), with Löwdin's projections of the states", "program": "our DFT code", "known_error": "In our tests on eleven compounds of Cr to Ni, VASP's U, which acts on other orbitals than our DFT code's, gave the d states 1 to 9 points more of the valence edge, in one made the lowest empty state another band's, and moved the d states' centre up by up to 0.4 eV and the anion's p down by up to 0.6 in the five where those were compared, while another choice of orbitals often changes a share by 10 to 60% of itself."}, "notes": ["Our DFT code projects the states on free atoms' orbitals, made orthogonal by Löwdin's method, and our own script averages over energy, so counts and shares are approximate.", "A shell's centre is the mean energy of the middle 80% of its filled states, over all its element's atoms, and its marks are the means around their 10% and 90% points. Its count includes its share of the bonds, so a formally empty shell has one too.", "What a shell has below the lowest energy that is counted, as in the 2s bands of N, O and F, is left out, so its count can be short.", "Energies are from the valence-band top, and states are counted down to −12 eV. A shell may have gaps between its marks, so its centre is a mean and needn't be a level. Weight in a distant band can pull a mark far out, and the centre too.", "The U lowers the filled states of the shell that it acts on and raises the empty ones, so these figures depend on its size.", "The shares of the highest filled and the lowest empty state are means over any states that are degenerate with them. Those within 0.3 eV can differ, since a flatter band nearby can outweigh that state.", "The rest of the states lies in shells that aren't named, such as most elements' outer s, or in no orbital, as between the atoms. Most metals' empty p shells aren't projected on, so their neighbours' counts and shares take in part of that weight.", "The empty d shell of Sr is projected on for the shares, and not for the counts.", "The d shell of Sr is wide enough to take in part of the neighbours' states, so its weight in the filled states can be too high.", "The remaining notes are on the crystal's structure and ground state.", "In our tests on five chlorides and bromides, the gap in r²SCAN with a U was up to 1.5 eV too narrow. We have tested no fluoride, whose gap may be several eV too narrow.", "r²SCAN+U can choose the wrong magnetic order, or give one to a crystal that really has none."], "caution": "The crystal's structure or ground state is in some doubt; see the notes after the results.", "structure": {"cell": {"a": 7.061, "b": 7.251, "c": 14.702, "beta": 94.73}, "sites": [["Sr", "4e", 0.001, 0.1576, 0.138], ["Sr", "4e", 0.3087, 0.1612, 0.4156], ["V", "4e", 0.1897, 0.6846, 0.1256], ["V", "4e", 0.4934, 0.6193, 0.3369], ["F", "4e", -0.0048, 0.0099, 0.6069], ["F", "4e", 0.0284, 0.6876, 0.7059], ["F", "4e", 0.0454, 0.6742, 0.5349], ["F", "4e", 0.3032, 0.5049, 0.4059], ["F", "4e", 0.3021, 0.5538, 0.2305], ["F", "4e", 0.3135, 0.1603, 0.2438], ["F", "4e", 0.3115, 0.1946, 0.0683], ["F", "4e", 0.3477, 0.5782, 0.0417], ["F", "4e", 0.3557, 0.6623, 0.8495], ["F", "4e", 0.4029, 0.6351, 0.6485]], "relaxed_in": "r²SCAN+U (U = 1 eV on V)", "starting_structure": "a measured one from the Crystallography Open Database"}, "values": {"filled_shells": {"V 3d": {"electrons_per_atom": 2.9, "centre_eV": -2.37, "lower_mark_eV": -6.1, "upper_mark_eV": 0.0}, "F 2p": {"electrons_per_atom": 5.7, "centre_eV": -4.7, "lower_mark_eV": -6.1, "upper_mark_eV": -3.6}}, "shares_within_0.3_eV_of_the_valence_band_top_percent": {"V 3d": 82, "F 2p": 17, "the rest": 1}, "shares_within_0.3_eV_of_the_conduction_band_bottom_percent": {"V 3d": 87, "F 2p": 11, "the rest": 1}, "shares_of_the_highest_filled_state_percent": {"V 3d": 80, "F 2p": 18, "the rest": 1}, "shares_of_the_lowest_empty_state_percent": {"V 3d": 88, "F 2p": 11, "Sr 4d": 1, "the rest": 1}}, "ground_state": {"method": "r²SCAN+U", "program": "our DFT code", "energy_above_hull_meV_per_atom": 0, "magnetic_order": "antiferromagnetic", "kind_of_order_is_decided_in_this_method": false}, "notes_on_the_results": {"notes": ["The remaining notes are on the crystal's structure and ground state.", "The magnetic order is undecided, since the lowest states are too close to rank with confidence.", "The gap depends on the order: in r²SCAN+U and on the same k-points, another state, with a net moment of 1.0 μB per formula unit, has a gap that is 0.06 eV narrower.", "The electrons with a U may settle in several states, and this is the lowest that a search found in this cell."]}, "run_times": {"this_property": ["Our DFT code, r²SCAN+U single point with density of states, 2 runs (56 atoms, 48 k-points, 256-point k-mesh for the density of states, spin-polarised): 20 to 21 min each on 16 vCPUs (AMD EPYC).", "Of these, the runs added for the analysis of the shells (methods run: r²SCAN+U) used 5.3 vCPU-hours.", "Of these, the runs added for the analysis of the band edges (methods run: r²SCAN+U) used 5.7 vCPU-hours.", "A calculation may also rest on runs that weren't added for it."]}}